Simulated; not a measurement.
{"formula": "Na2SrCl4", "space_group": "Cmcm", "property": "effective masses", "method": {"name": "r²SCAN+rVV10 without spin–orbit coupling or phonons, as the bare bands' conductivity masses, averaged over each edge's carriers at 300 K", "program": "The DFT code and BoltzTraP2 26.3.1", "known_error": "In our tests against HSE06 with spin–orbit coupling, r²SCAN's mean masses were 8% off for the electrons of 12 semiconductors and 13% off for the holes of nine, which were mostly too light."}, "notes": ["A carrier's mass is the harmonic mean over directions.", "The distance to the next band is the least at one k-point, among the states within 0.1 eV of the edge.", "Coordinates of k are in the reciprocal axes of the conventional cell.", "The remaining notes are on the crystal's structure and ground state.", "The gap of a halide in r²SCAN+rVV10 is typically 25 to 35% too narrow, by our tests."], "caution": "Some of these results are doubtful; see the notes after them.", "structure": {"cell": {"a": 3.988, "b": 12.873, "c": 13.218}, "sites": [["Na", "8f", 0, 0.3701, 0.0631], ["Sr", "4c", 0, 0.1159, 0.25], ["Cl", "4a", 0, 0, 0], ["Cl", "4c", 0, 0.4551, 0.25], ["Cl", "8f", 0, 0.2771, 0.6207]], "relaxed_in": "r²SCAN+rVV10", "starting_structure": "a calculated one from the Alexandria database"}, "values": {"electron_mass_mₑ": 0.73, "electron_masses_by_direction_mₑ": {"along a": 0.48, "along b": 0.96, "along c": 1.1}, "electron_density_of_states_mass_mₑ": 0.76, "effective_density_of_conduction_states_at_300_K_per_cm3": 1.7e+19, "conduction_bottom_at": "zone-boundary point k = (0, 1, 0)", "distance_to_the_next_conduction_band_eV": 0.17, "hole_mass_mₑ": 2.6, "hole_masses_by_direction_mₑ": {"along c": 1.4, "along b": 3.8, "along a": 5.3}, "hole_density_of_states_mass_mₑ": 2.8, "effective_density_of_valence_states_at_300_K_per_cm3": 1.2e+20, "valence_top_at": "Γ", "distance_to_the_next_valence_band_eV": 0.05}, "ground_state": {"method": "r²SCAN+rVV10", "program": "dft", "energy_above_hull_meV_per_atom": 29, "magnetic_order": "none"}, "notes_on_the_results": {"notes": ["HSE06 puts the conduction bottom at Γ, so the electrons' masses may differ from these.", "The remaining notes are on the crystal's structure and ground state.", "Learned potentials relaxed some other structures of this formula and put them higher, and DFT didn't calculate them, so one may still be lower."]}, "run_times": {"this_property": ["r²SCAN+rVV10 single point with band energies, 5 runs (14 atoms, 40 k-points): from 14 s (bands at 158 k-points) to 25 s (bands at 320 k-points) on 16 vCPUs (Intel Xeon), summing to 90 s.", "r²SCAN+rVV10 single point with band energies (14 atoms, 40 k-points, bands at 12 k-points): 19 s on 4 vCPUs (Intel Xeon).", "BoltzTraP2, band interpolation and Boltzmann transport (14 atoms, 8 bands, 429 irreducible k-points): 14 s on 4 vCPUs (Intel Xeon).", "Together these used 26 vCPU-minutes."]}}